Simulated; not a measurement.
{"material": "amorphous Al₇₈Zr₂₂ oxide", "nominal_atomic_percent": {"Al": 29.89, "O": 61.69, "Zr": 8.43}, "how_its_cells_were_made": "The learned potential PET-MAD-S 1.6 cooled 6 melts of about 100 atoms (starting temperature 3500 to 4100 K) at 76 to 90 K/ps, with its pressure corrected to DFT's, to 45% of their starting temperature, and then to 300 K in a few ps. VASP, in r²SCAN+rVV10 without spin, then relaxed each glass's atoms and volume at 0 K. Springs kept the hot anions from pairing. So fast a quench leaves more disorder than a real glass has, and the composition may really crystallise or unmix.", "cell": "Number 5 of 6. One cell's values scatter about the glass's.", "atoms_in_the_cell": {"Al": 30, "O": 61, "Zr": 8}, "structure": {"method": "A learned potential's quench, last relaxed in r²SCAN+rVV10 by our DFT code.", "cubic_cell_side_angstrom": 10.4, "positions_angstrom": {"Al": [[9.51, 2.94, 3.84], [7.48, 7.01, 8.76], [1.82, 0.39, 1.09], [0.25, 10.39, 7.77], [9.57, 1.91, 10.09], [6.54, 4.34, 9.15], [6.86, 2.67, 1.26], [9.9, 5.28, 2.36], [3.98, 6.03, 10.14], [5.28, 5.79, 6.69], [3.11, 4.41, 5.41], [6.43, 8.9, 4.2], [2.61, 8.74, 9.18], [5.14, 8.51, 1.87], [9.68, 4.71, 8.78], [0.44, 5.85, 5.1], [1.04, 8.15, 2.7], [4.67, 0.28, 5.24], [8.39, 8.19, 1.61], [5.25, 2.63, 7.03], [5.14, 8.4, 7.31], [0.44, 2.87, 6.19], [2.45, 2.43, 7.96], [7.1, 5.87, 1.09], [9.1, 0.4, 1.79], [8.14, 9.85, 9.3], [7.95, 3.53, 6.68], [7.24, 1.28, 4.37], [10.16, 7.77, 7.69], [0.99, 6.78, 10.34]], "O": [[10.35, 4.18, 5.06], [8.65, 8.3, 8.53], [4.71, 8.25, 3.6], [6.23, 2.57, 2.9], [6.73, 3.04, 7.97], [2.54, 7.1, 3.06], [3.12, 9.75, 5.71], [8.69, 6.43, 1.59], [6.96, 4.9, 6.14], [6.04, 5.62, 2.45], [5.1, 5.3, 8.97], [7.54, 7.41, 4.59], [8.64, 1.45, 3.12], [6.34, 7.14, 7.46], [1.84, 9.93, 2.61], [3.48, 1.31, 4.25], [3.4, 4.81, 0.92], [4.91, 5.93, 4.8], [5.36, 2.06, 0.49], [2.7, 1.87, 1.59], [9.91, 6.88, 6.2], [0.37, 1.73, 4.78], [3.98, 7.14, 6.8], [9.89, 9.45, 6.55], [8.13, 1.67, 0.62], [8.55, 9.57, 0.56], [0.07, 6.31, 8.85], [1.16, 1.37, 7.3], [10.39, 6.59, 3.54], [9.59, 3.56, 7.41], [7.0, 4.23, 0.44], [6.95, 7.21, 10.38], [8.46, 4.48, 3.28], [0.2, 3.55, 2.47], [2.1, 3.43, 6.52], [4.48, 4.15, 6.56], [6.5, 10.27, 8.99], [9.97, 3.59, 10.07], [5.56, 9.22, 5.85], [4.5, 7.14, 1.01], [7.86, 9.95, 4.76], [0.84, 8.18, 0.91], [9.57, 9.08, 2.77], [1.12, 8.65, 4.57], [3.27, 4.1, 3.67], [8.0, 5.31, 8.68], [9.39, 0.66, 8.81], [0.78, 5.49, 1.06], [4.09, 1.75, 8.05], [4.22, 9.09, 8.6], [2.04, 3.09, 9.48], [0.19, 1.04, 0.89], [6.84, 8.55, 2.38], [1.06, 8.87, 8.33], [8.2, 2.55, 5.27], [2.6, 10.32, 10.0], [2.6, 6.99, 9.56], [5.77, 1.59, 5.77], [2.15, 5.94, 5.46], [5.74, 0.22, 3.71], [4.67, 10.1, 1.26]], "Zr": [[1.65, 3.59, 0.95], [7.02, 5.54, 4.23], [3.97, 5.73, 2.73], [9.31, 8.56, 4.85], [1.74, 0.3, 4.49], [4.56, 1.47, 2.47], [3.21, 7.75, 5.0], [4.78, 0.48, 9.69]]}}, "density": {"method": "The volume that VASP's r²SCAN+rVV10 gave after the learned potential's quench.", "known_error": "It was 4% from the measured density (root mean square) in 45 oxide glasses and dense films.", "g_per_cm3": 3.71}, "thermal_conductivity": {"method": "Calculated by the harmonic theory of Allen and Feldman, in r²SCAN+rVV10 without spin, by our plane-wave PAW DFT code. That relaxed the cell's atoms again at its volume, to 0.003 eV/Å, and found its force constants by perturbation theory, at 500 eV and Γ. They were interpolated to 4×4×4 wavevectors, with the long-ranged forces of the Born charges. A mode's diffusivity sums its couplings to the others by the heat flux, and we gave that sum's delta function a Gaussian's standard deviation of 1.4 meV, which is four spacings of the lower half of the modes. The modes have Bose–Einstein statistics, and the structure is frozen at every temperature. Anharmonicity, the long free paths of sound waves, any electrons' heat and a film's interfaces are left out.", "known_error": "It usually reads low, and it failed its check on films. For about 55 bulk oxide glasses at room temperature, it gave a median 0.8 of the measured value, and 0.65 to 1.1 for eight in ten. About a quarter of those were measured as diffusivities, which we multiplied by our own heat capacities. For 19 oxide and nitride films the median was 0.8 too, but that range was 0.5 to 1.6, and it predicted the changes between one laboratory's films no better than assuming none. In–Zn and In–Ga–Zn oxides read 0.45 to 0.75, and no oxide of Hf or Zr could be checked. Other temperatures are nearly unchecked, and the cold values can be much lower still, as Si₃N₄'s was at 100 K.", "at_300_k_w_per_m_k": 1.3, "along_x_y_and_z_at_300_k_w_per_m_k": [1.34, 1.33, 1.24], "by_temperature_w_per_m_k": {"100 K": 0.523, "150 K": 0.809, "200 K": 1.03, "250 K": 1.19, "300 K": 1.3, "400 K": 1.46, "500 K": 1.54, "600 K": 1.6}}, "dielectric_response": {"method": "Perturbation theory in r²SCAN+rVV10 by our DFT code, on a shifted 2×2×2 mesh, with the ions' part from the harmonic modes at Γ. One soft mode can dominate that part in a cell.", "known_error": "These weren't themselves checked against measurements. In 356 oxide cells both constants were a median 2% above those of a method in VASP, whose static constant erred by about 25% against measured oxides. That one was 1.6 to 1.8 times too high for five of nine films with much La or Zr, and only 0.4 to 0.6 of the four highest measured constants, those of Nb₂O₅, SrTa₂O₆, LaLuO₃ and a bismuth borate.", "electronic_dielectric_constant": 3.22, "static_dielectric_constant": 15.2, "mean_born_charges_e": {"Al": 2.85, "O": -2.0, "Zr": 4.56}}, "run_times": ["r²SCAN+rVV10 relaxation, perturbation theory with a field and Allen–Feldman sums in our DFT code (99 atoms): 384 s on 16 vCPUs (AMD EPYC)."]}